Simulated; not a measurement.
{"formula": "Cs4Ag3CuF12", "space_group": "Im-3m", "property": "Bader charges", "method": {"name": "r²SCAN+U (U = 3 eV on Cu), with Bader's analysis of the density", "program": "our DFT code", "known_error": "In our tests on over 100 crystals, our DFT code's and VASP's mean charges of an element differed by 0.01 e in the median, and by about 0.3 e at most, in perchlorates, where our DFT code's match a calculation with all the electrons."}, "notes": ["A Bader charge is not an oxidation state: in a salt it's usually smaller, and in an alloy it also counts how the atoms share the space.", "Our own script averages the atoms' charges, and gives any maximum of the density on a bond between two like atoms of a non-metal or metalloid to those atoms.", "Electrons between the atoms, as in an electride, count as an atom's unless the density has a maximum there.", "The remaining notes are on the crystal's structure and ground state.", "r²SCAN+U can choose the wrong magnetic order, or give one to a crystal that really has none."], "caution": "The crystal's structure or ground state is in some doubt; see the notes after the results.", "values": {"mean_charges_e": {"Cs": 0.92, "Ag": 1.11, "Cu": 1.68, "F": -0.73}, "mean_basin_volumes_Å3": {"Cs": 30.3, "Ag": 15.5, "Cu": 7.3, "F": 13.5}}, "structure": {"cell": {"a": 8.774}, "sites": [["Cs", "8c", 0.25, 0.25, 0.25], ["Ag", "6b", 0, 0.5, 0.5], ["Cu", "2a", 0, 0, 0], ["F", "12d", 0.25, 0, 0.5], ["F", "12e", 0.2192, 0, 0]], "relaxed_in": "r²SCAN+U (U = 3 eV on Cu)", "starting_structure": "a calculated one from the Alexandria database"}, "ground_state": {"method": "r²SCAN+U", "program": "our DFT code", "energy_above_hull_meV_per_atom": 8, "magnetic_order": "antiferromagnetic"}, "notes_on_the_results": {"notes": ["The remaining notes are on the crystal's structure and ground state.", "The crystal comes out as a metal with its U, which suits insulators: a U favours moments, and an order of charges or orbitals that would open a gap can be missed."]}, "run_times": {"this_property": ["Our DFT code, r²SCAN+U single point with Bader charges (40 atoms, 128 k-points, spin-polarised): 52 s on 16 vCPUs (Intel Xeon)."]}}